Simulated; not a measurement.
{"formula": "ZnAlAsS", "space_group": "R3m", "property": "point defect", "of": {"defect": "Li on Zn's site"}, "method": {"name": "HSE06 supercell at one k-point, with the atoms held where r²SCAN left them after a search in PBEsol, and corrected for its size", "program": "VASP 6.6.1, with our DFT code for the band gap and the permittivities, and pydefect 0.10.1 for the correction", "known_error": "Only two deep acceptors' levels were checked, which were 0.06 and 0.13 eV deeper than measured; it binds localised holes less deeply than our study in r²SCAN, by up to 2 eV in the widest gaps."}, "notes": ["Charges from +1 to −1 were calculated, in a supercell of 48 atoms whose images lie 10.4 Å apart. There, at one mean-value k-point, away from Γ, VASP relaxed ten defect structures with PBEsol, and then, with r²SCAN, the best at each charge that the defect held. A relaxation stops, often at its first step in the second functional, once it is predicted to gain under 4 meV more in the first or 8 meV in the second, and that gain is counted. One that runs out of steps may have up to 50 meV left. The size correction (after Kumagai and Oba) uses a static permittivity of 9.5 to 9.9 by axis.", "Only the nearest neighbours are listed, so longer bonds may be left out.", "The remaining notes are on the crystal's structure and ground state.", "The gap in r²SCAN is typically 20 to 30% too narrow, by our tests."], "caution": "Some of these results are doubtful; see the notes after them.", "structure": {"cell": {"a": 3.932, "c": 19.068}, "sites": [["Zn", "3a", 0, 0, 0], ["Al", "3a", 0, 0, 0.4972], ["As", "3a", 0, 0, 0.8733], ["S", "3a", 0, 0, 0.3762]], "relaxed_in": "r²SCAN", "starting_structure": "a calculated one from the Alexandria database"}, "values": {"host_band_gap_eV": 2.27, "stable_charges": [0, -1], "further_charges_may_be_stable": true, "transition_levels": [{"charges": "0/-1", "above_valence_band_eV": null, "below_conduction_band_eV": null}]}, "ground_state": {"method": "r²SCAN", "program": "our DFT code", "energy_above_hull_meV_per_atom": 3, "magnetic_order": "none"}, "notes_on_the_results": {"notes": ["VASP then ran HSE06 on two of the defect's structures and on the perfect cell, with the atoms held. Those are the states that were stable in r²SCAN or might become so, and the hybrid hasn't tested any other charge. The valence-band top is the perfect cell's highest level, moved by r²SCAN's step from its k-point to the true top, and the gap of 2.3 eV is HSE06's by our DFT code.", "As the Fermi level rises through the gap, the defect's charge goes from 0 to −1. (0/−1) isn't settled: at a charge of 0, the study in r²SCAN, with self-interaction taken out, traps its hole, and the hybrid binds it less than that study does, and by under 0.6 eV if at all, on a structure from that study. It isn't known whether the defect can turn positive.", "Counting from the valence-band top, the study from r²SCAN's energies, in the same gap, has (0/−1) at 0.35 eV. That study's energy at a charge of 0 isn't plain r²SCAN's, whose self-interaction tends to spread a carrier. The trapped hole's energy is taken from its orbital, as calculated in the same structure without that carrier.", "At a charge of −1, it has 3 S at 2.45 Å and 1 As at 2.51 Å, where Zn had 3 S at 2.41 Å and 1 As at 2.42 Å.", "With self-interaction taken out, the study in r²SCAN traps a hole 0.35 eV from the valence-band top, at a charge of 0. Methods can differ by half an eV or more on such a carrier, even on one structure.", "These further numbers aren't settled. A state at a charge of 0 isn't counted, since a carrier is bound less than in r²SCAN with its self-interaction taken out. If it is counted, then by HSE06's own states, at 0 and −1, (0/−1) lies 0.08 eV above the valence-band top. The energy of so spread a hole depends on the cell. At its one k-point, the perfect crystal's highest filled level lies 0.28 eV below the valence-band top, and the hole gains up to 0.13 eV by exchange with itself.", "No starting structure put a second hole into the first one's distortion, so a state with two may lie lower than any here, which would deepen its level or add one."]}, "run_times": {"this_property": ["Our DFT code, r²SCAN single point (4 atoms, 108 k-points): 5 s on 4 vCPUs (AMD EPYC).", "Our DFT code, HSE06 single point (4 atoms, 108 k-points): 8 s on 16 vCPUs (AMD EPYC).", "Our DFT code, r²SCAN single point with band energies (4 atoms, 256 k-points, bands at 4 k-points): 6 s on 4 vCPUs (AMD EPYC).", "Our DFT code, r²SCAN DFPT Γ-point phonons, permittivity and Born charges with their ground state (4 atoms, 196 k-points, further k-points of its own for the field's response): 27 s on 4 vCPUs (AMD EPYC).", "pydefect, finite-size charge corrections, 13 runs: 2 to 4 s each on 4 vCPUs, summing to 30 s.", "Its runs, timed or not, include those on the perfect crystal, and the semilocal search for the defect's structures."]}}